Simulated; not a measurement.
{"formula": "MgPt7As2", "space_group": "I4/mmm", "property": "electric field gradients and quadrupole couplings", "method": {"name": "r²SCAN", "program": "dft", "known_error": "In our tests on 74 crystals, 83 quadrupole couplings of various elements lay typically 10% from the measured ones, and within 25% four times in five, though small ones can be far off."}, "notes": ["The gradients are for atoms at rest. Vzz is the tensor's principal value of largest size. A coupling is the size of eQVzz/h, for the isotope's tabulated quadrupole moment Q (Stone, IAEA, INDC(NDS)-0833, 2021). A site's number counts its element's sites in the structure's order.", "Spin–orbit coupling is left out, which can move the gradients at and beside Pt. In our tests it moved some heavy elements' by next to nothing, and Bi's in Bi₂Se₃ by over half."], "caution": "Some of these results are doubtful; see the notes after them.", "values": {"sites": {"Mg": {"Vzz_1e21_V_per_m2": -0.05, "asymmetry": 0.0, "isotope": "25Mg", "quadrupole_coupling_size_MHz": 0.238, "highest_NQR_line_MHz": 0.071}, "Pt1": {"Vzz_1e21_V_per_m2": null}, "Pt2": {"Vzz_1e21_V_per_m2": null}, "Pt3": {"Vzz_1e21_V_per_m2": null}, "As": {"Vzz_1e21_V_per_m2": 1.09, "asymmetry": 0.0, "Vzz_axis": "along c", "isotope": "75As", "quadrupole_coupling_size_MHz": 8.22, "highest_NQR_line_MHz": 4.11}}}, "structure": {"cell": {"a": 3.944, "c": 20.923}, "sites": [["Mg", "2a", 0, 0, 0], ["Pt", "2b", 0, 0, 0.5], ["Pt", "4d", 0, 0.5, 0.25], ["Pt", "8g", 0, 0.5, 0.0956], ["As", "4e", 0, 0, 0.3298]], "relaxed_in": "r²SCAN", "starting_structure": "a guess, made by putting other elements into a known structure and scaling its cell"}, "ground_state": {"method": "r²SCAN", "program": "dft", "energy_above_hull_meV_per_atom": 53, "magnetic_order": "none"}, "notes_on_the_results": {"notes": ["In 10²¹ V/m², Vzz comes out as −9.08 (asymmetry 0.00) at Pt1, +11.0 (asymmetry 0.00) at Pt2 and +9.32 (asymmetry 0.11) at Pt3. That isn't given as a value, since it's what is left of large parts that cancel, on which our codes have disagreed.", "By Löwdin's projections, As's p orbital along the axis of Vzz holds 1.17 electrons, and the two across it 1.17 each on average. These counts move charge from anions to cations, so they compare only between sites with like neighbours, and to about 0.03 electron. In our tests an imbalance of under 0.2 electron followed the gradient poorly.", "At Mg, a coarser mesh of k-points may change the gradient by up to a quarter, or by 0.04 × 10²¹ V/m² where it is small."]}, "run_times": {"this_property": ["r²SCAN single point with electric field gradients (10 atoms, 2,700 k-points): 17 s on 16 vCPUs (AMD EPYC).", "r²SCAN single point with electric field gradients (10 atoms, 1,152 k-points): 31 s on 4 vCPUs (AMD EPYC).", "r²SCAN single point (10 atoms, 675 k-points): 24 s on 4 vCPUs (AMD EPYC).", "Together these used 8.2 vCPU-minutes."]}}